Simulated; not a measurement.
{"formula": "MoMnNi2", "space_group": "I4/mmm", "property": "magnetic moments under pressure", "method": {"name": "r²SCAN, from cells of slightly less and more volume with the shape and atoms relaxed, at 0 K", "program": "dft", "known_error": "In our tests of r²SCAN on three strongly magnetic metals, the net moment's fall with pressure was within 12% of the measured one in two of them, but three times too small in YFe₂, and in 29 crystals whose d ln m/d ln V was 1 or more, another meta-GGA found no magnetic order in half, and typically differed by a factor of two in the rest."}, "notes": ["The remaining notes are on the crystal's structure and ground state.", "r²SCAN can give a metal moments that are too large, or that the real one lacks, and can choose the wrong order."], "structure": {"cell": {"a": 3.626, "c": 7.454}, "sites": [["Mo", "2a", 0, 0, 0], ["Mn", "2b", 0, 0, 0.5], ["Ni", "4d", 0, 0.5, 0.25]], "relaxed_in": "r²SCAN", "starting_structure": "a calculated one from the Alexandria database"}, "values": {"log_moment_slope_with_log_volume": 1.62, "hydrostatic_bulk_modulus_GPa": 190}, "ground_state": {"method": "r²SCAN", "program": "dft", "energy_above_hull_meV_per_atom": 154, "magnetic_order": "antiferromagnetic"}, "notes_on_the_results": {"notes": ["With 2% less and more volume (steps of 0.02 in ln V), and the shape and atoms relaxed, in the same magnetic order, the pressure changes by +3.99 and −3.62 GPa, which is a bulk modulus of 190 GPa. Each 1% of volume changes a by 0.39% and c by 0.21%.", "The integral of the spin density's size, which is 1.18 μB per atom, changes by −3.25% when squeezed and by +3.21% when stretched, so d ln m/d ln V is 1.62."]}, "run_times": {"this_property": ["r²SCAN relaxation in a fixed cell, 7 runs (8 atoms, 968 k-points, spin-polarised, 1 step): 8 to 21 s each on 16 vCPUs, summing to 1.9 min."]}}